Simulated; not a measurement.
{"reaction": "Ta(NtBu)(NEtMe)3 + HF → Ta(NtBu)F(NEtMe)2 + HNEtMe", "what": "Exchange of NEtMe in (tert-butylimido)tris(ethylmethylamido)tantalum (TBTEMT) with HF, in the gas", "ligands": {"NtBu": "tert-butylimido", "NEtMe": "ethylmethylamido"}, "about": "Each species is calculated as one uncharged molecule in vacuum, in its lowest form found, whatever its form in a real solid, liquid or vapour. Molecules are chosen to fill series, and some have never been made.", "series": ["Exchange of X in Ta(NtBu)X3 with HF, in the gas", "Exchange of NEtMe in Ta(NtBu)(NEtMe)3 with a co-reactant, in the gas"], "method": {"program": "The DFT code, in Gaussian basis sets, with all electrons and scalar relativity (X2C).", "structures": "Shapes, conformers and spins were searched with the learned potential OrbMol-v2. The lowest few of each spin were then relaxed in PBE0-D3(BJ), which also gave the harmonic vibrations. That used x2c-TZVPPall on C and H, and the energies' basis on other atoms.", "energies": "Single points on those structures, each with a search for lower electronic states, in x2c-TZVPPall (quadruple zeta from K on) with added diffuse functions, and with no counterpoise correction. Open shells are unrestricted, and so is a singlet where that lowers it. Each species has the spin that is lowest in ωB97M-V, which is the main method. ωB97M(2) is a double hybrid.", "thermal_terms": "An ideal gas at 1 bar, of rigid rotors with PBE0-D3(BJ)'s unscaled harmonic vibrations. The entropy of modes under about 100 cm⁻¹ is damped by Grimme's formula. Only one conformer counts, so entropies and free energies of floppy molecules are rough. All the methods share these terms, and the spin–orbit shift.", "charges_and_bond_orders": "Intrinsic charges and spin populations come from the DFT code's own form of intrinsic atomic orbitals, and bond orders are Wiberg–Mayer indices in similar orbitals.", "spin_orbit_coupling": "Its shift is that of self-consistent two-component PBE0, in a triple-zeta basis with spin–orbit core potentials on heavy atoms. A light degenerate radical has its first-order lowering instead, and a free F, Cl or Br atom has its hydride's shift plus that lowering (an atom's from the DFT code's built-in PBE atom)."}, "check_against_measurements": "This reaction counts as unchecked, as the check had too few cases like it. On 30 measured exchange enthalpies (nearly all the mean, per ligand, of replacing all of a centre's halides, methyls or hydrides with HF or water), ωB97M-V is off by a mean of 5 kJ/mol (11%), and passes the marks that were set beforehand.", "check_of_the_search": "Of 139 random reactions that were searched again, with 2.5 times the effort and other random starts, 0 of 263 species and 2 of 32 saddles came out over 4 kJ/mol lower. The largest fall in a barrier was 41 kJ/mol (13%). The reaction enthalpies moved by a mean of 0.1 kJ/mol (0.04%). That leaves out 1 whose repeat hadn't ended.", "products_less_reactants": {"enthalpy_at_298_K_kJ_per_mol": {"ωB97M-V": -92.3, "PBE0-D3(BJ)": -89.2, "r²SCAN-D4": -98.9, "ωB97M(2)": -86.6}, "agreement": "The 4 values agree on its sign. They span 12 kJ/mol, or 13% of ωB97M-V's.", "its_parts_kJ_per_mol": {"ωB97M-V electronic energy": -98.4, "spin–orbit shift": 0.6, "PBE0-D3(BJ) zero-point energy": 10.1, "heating to 298 K": -4.5}, "PBE0-D3(BJ)_entropy_at_298_K_J_per_mol_K": 52, "ωB97M-V_Gibbs_energy_at_1_bar_kJ_per_mol": {"298 K": -108, "500 K": -120, "700 K": -131}, "D3(BJ)_dispersion's_part_of_PBE0's_value_kJ_per_mol": 24.5}, "barrier": {"path": "One step, in the reactant's spin, in which one molecule of the co-reactant binds to the centre, and passes a hydrogen to the leaving ligand's donor atom. No other mechanism was searched, and one may be faster. Any complex of the two reactants isn't calculated here. Where a Lewis acid meets a base such as NH3 or H2O, the barrier from their complex can be higher by 100 kJ/mol or more.", "search": "It's the lowest found in 48 tries with the learned potential OrbMol-v2, refined in PBE0-D3(BJ). Only the potential's own saddle, which lies close by, was followed downhill to both sides.", "check_against_measurements": "This kind of step is unchecked, as the check had no such case. A check on 9 measured activation energies (of β-hydride elimination from alkyls of B, Al and Ga, and of the decay of SiH4, Si2H6 and GeH4) missed its marks, as only 5 gave a saddle in PBE0. With ωB97M-V added for such saddles, 9 of the same cases give one, and ωB97M-V is off by a mean of 10 kJ/mol (6.3%), and most on Si2H6, whose saddle lies under its products. Its changes between like molecules are 83% off, and too few are clear for a verdict.", "notes": ["The saddle lies below the separate reactants, which first bind to each other."], "from_the_separate_reactants_to_the_saddle_without_tunnelling": {"enthalpy_at_298_K_kJ_per_mol": {"ωB97M-V": -34.3, "PBE0-D3(BJ)": -35.8, "r²SCAN-D4": -45.1, "ωB97M(2)": -34.2}, "agreement": "The 4 values agree on its sign. They span 11 kJ/mol, or 32% of ωB97M-V's.", "its_parts_kJ_per_mol": {"ωB97M-V electronic energy": -34.0, "spin–orbit shift": 0.1, "PBE0-D3(BJ) zero-point energy": 5.8, "heating to 298 K": -6.2}, "PBE0-D3(BJ)_entropy_at_298_K_J_per_mol_K": -158, "ωB97M-V_Gibbs_energy_at_1_bar_kJ_per_mol": {"298 K": 13, "500 K": 45, "700 K": 78}, "D3(BJ)_dispersion's_part_of_PBE0's_value_kJ_per_mol": -9.3}, "saddle_in_PBE0-D3(BJ)": {"imaginary_wavenumber_cm⁻¹": 180, "breaking": [{"bond": "F–H", "length_Å": 1.067, "order": 0.45}, {"bond": "Ta–N", "length_Å": 2.13, "order": 0.59}], "forming": [{"bond": "N–H", "length_Å": 1.378, "order": 0.36}, {"bond": "Ta–F", "length_Å": 2.74, "order": 0.09}], "moving_hydrogen's_intrinsic_charge_e": 0.38, "centre's_intrinsic_charge_e": 1.41, "atoms_Å": "Ta 0.000 0.000 0.000; C 2.875 -2.202 1.639; C 2.917 -1.156 0.525; C 3.942 -0.076 0.869; C 3.292 -1.829 -0.794; N 1.627 -0.549 0.408; H 3.847 -2.687 1.754; H 2.131 -2.966 1.407; H 2.610 -1.733 2.589; H 4.941 -0.507 0.966; H 3.683 0.408 1.812; H 3.968 0.684 0.086; H 4.274 -2.303 -0.725; H 2.553 -2.591 -1.047; H 3.319 -1.092 -1.599; C 0.850 2.213 3.105; C 0.917 2.467 1.609; N -0.108 1.758 0.862; C -1.395 2.420 0.889; H -0.118 2.496 3.524; H 1.014 1.153 3.309; H 1.618 2.787 3.628; H 1.889 2.151 1.232; H 0.825 3.543 1.407; H -1.353 3.400 0.396; H -2.158 1.828 0.373; H -1.758 2.574 1.912; C -3.317 -0.837 -0.419; C -2.820 -1.005 1.002; N -1.377 -1.203 1.093; C -0.993 -1.542 2.456; H -3.036 -1.692 -1.034; H -4.404 -0.745 -0.425; H -2.910 0.055 -0.903; H -3.121 -0.142 1.613; H -3.316 -1.877 1.449; H -1.548 -2.420 2.807; H 0.072 -1.766 2.501; H -1.198 -0.718 3.151; C -0.807 -1.430 -3.748; C 0.253 -0.689 -2.950; N -0.292 0.222 -1.957; C -0.917 1.385 -2.544; H -0.333 -2.095 -4.473; H -1.417 -2.037 -3.078; H -1.457 -0.751 -4.301; H 0.878 -1.422 -2.440; H 0.908 -0.125 -3.632; H -1.212 2.104 -1.778; H -0.229 1.902 -3.227; H -1.817 1.129 -3.116; F -0.485 -2.620 -0.637; H -0.970 -2.171 0.200"}}, "rates": {"method": "Transition-state theory for this one path, with no tunnelling or recrossing, for a free precursor molecule in 100 Pa of the co-reactant. It's capped where the step or its reverse would outrun the collisions of hard spheres 5 Å across. Where the two bind by over about 90 kJ/mol, most of the precursor can be held as their complex, and reacts more slowly than this. It's the forward rate alone, in the high-pressure limit, so a small molecule at a reactor's pressure can be far slower, and a surface far faster. The rates aren't checked against measurements, and an error of 10 kJ/mol changes one 8-fold at 300 °C. The methods share their entropies, whose error can be tenfold too, and isn't in the spread.", "200 °C": {"log10_of_the_rate_per_s": {"ωB97M-V": 5.5, "PBE0-D3(BJ)": 5.7, "r²SCAN-D4": 6.7, "ωB97M(2)": 5.5}, "spread_across_methods_in_powers_of_ten": 1.2, "in_ωB97M-V": {"set_by": "the saddle", "ΔH_kJ_per_mol": -36, "log10_of_the_prefactor_of_exp(−ΔH/RT)_per_s": 1.5}}, "300 °C": {"log10_of_the_rate_per_s": {"ωB97M-V": 4.9, "PBE0-D3(BJ)": 5.0, "r²SCAN-D4": 5.9, "ωB97M(2)": 4.9}, "spread_across_methods_in_powers_of_ten": 1.0, "in_ωB97M-V": {"set_by": "the saddle", "ΔH_kJ_per_mol": -37, "log10_of_the_prefactor_of_exp(−ΔH/RT)_per_s": 1.5}}, "400 °C": {"log10_of_the_rate_per_s": {"ωB97M-V": 4.5, "PBE0-D3(BJ)": 4.6, "r²SCAN-D4": 5.3, "ωB97M(2)": 4.5}, "spread_across_methods_in_powers_of_ten": 0.8, "in_ωB97M-V": {"set_by": "the saddle", "ΔH_kJ_per_mol": -37, "log10_of_the_prefactor_of_exp(−ΔH/RT)_per_s": 1.6}}}, "species": [{"species": "Ta(NtBu)(NEtMe)3", "name": "(tert-butylimido)tris(ethylmethylamido)tantalum (TBTEMT)", "formula": "C13H33N4Ta", "spin": "singlet", "starts_relaxed": {"by the learned potential": 56, "by DFT, until clearly higher": 2}, "in_PBE0-D3(BJ)": {"bonds_to_the_centre": [{"ligand": "NtBu", "count": 1, "distances_Å": {"Ta–N": 1.775}, "bond_order": 2.0, "relaxed_force_constant_N_per_m": 711, "ligand's_intrinsic_charge_e": -0.44}, {"ligand": "NEtMe", "count": 1, "distances_Å": {"Ta–N": 2.015}, "bond_order": 0.87, "relaxed_force_constant_N_per_m": 311, "ligand's_intrinsic_charge_e": -0.36}, {"ligand": "NEtMe", "count": 1, "distances_Å": {"Ta–N": 1.978}, "bond_order": 1.0, "relaxed_force_constant_N_per_m": 348, "ligand's_intrinsic_charge_e": -0.27}, {"ligand": "NEtMe", "count": 1, "distances_Å": {"Ta–N": 1.993}, "bond_order": 0.94, "relaxed_force_constant_N_per_m": 338, "ligand's_intrinsic_charge_e": -0.32}], "angles_degrees": {"N–Ta–N": [107, 109, 110, 114]}, "centre's_charge_e": {"intrinsic": 1.39, "Bader": 2.55}, "dipole_moment_D": 1.58, "highest_filled_level_eV": -5.77, "orbital_gap_eV": 5.49, "zero_point_energy_kJ_per_mol": 1199.7, "entropy_at_298_K_J_per_mol_K": 725, "strongest_harmonic_infrared_bands_[cm⁻¹,km/mol]": [[1341, 380], [2976, 350], [2991, 112], [3049, 114], [3127, 244]], "atoms_Å": "Ta 0.000 0.000 0.000; C 2.880 -2.605 1.153; C 2.909 -1.216 0.513; C 3.595 -0.231 1.460; C 3.679 -1.281 -0.806; N 1.569 -0.789 0.261; H 3.892 -2.972 1.338; H 2.365 -3.311 0.500; H 2.347 -2.570 2.106; H 4.617 -0.546 1.684; H 3.039 -0.162 2.397; H 3.630 0.764 1.013; H 4.707 -1.614 -0.642; H 3.196 -1.977 -1.494; H 3.707 -0.299 -1.280; C 1.753 2.614 -0.994; C 0.924 2.952 0.227; N -0.049 1.935 0.562; C -0.935 2.397 1.608; H 2.304 1.681 -0.850; H 1.122 2.498 -1.877; H 2.480 3.404 -1.192; H 0.396 3.901 0.048; H 1.589 3.136 1.086; H -1.499 3.284 1.287; H -1.652 1.624 1.889; H -0.381 2.675 2.516; C -3.386 -1.788 -0.162; C -2.722 -0.724 0.698; N -1.342 -1.005 1.050; C -1.183 -2.097 1.979; H -3.441 -2.746 0.356; H -4.405 -1.491 -0.421; H -2.820 -1.929 -1.084; H -2.764 0.234 0.160; H -3.306 -0.564 1.617; H -1.538 -3.051 1.572; H -0.132 -2.214 2.231; H -1.743 -1.905 2.905; C 1.228 -0.237 -3.838; C 0.275 -0.989 -2.921; N -0.395 -0.149 -1.948; C -1.448 0.658 -2.523; H 1.693 -0.921 -4.551; H 0.716 0.538 -4.411; H 2.018 0.237 -3.253; H -0.480 -1.511 -3.528; H 0.831 -1.758 -2.382; H -1.910 1.295 -1.764; H -1.078 1.330 -3.307; H -2.239 0.036 -2.966"}}, {"species": "HF", "name": "hydrogen fluoride", "formula": "HF", "smiles": "F", "spin": "singlet"}, {"species": "Ta(NtBu)F(NEtMe)2", "name": "(tert-butylimido)bis(ethylmethylamido)fluorotantalum", "formula": "C10H25FN3Ta", "spin": "singlet", "starts_relaxed": {"by the learned potential": 48, "by DFT, until clearly higher": 2}, "in_PBE0-D3(BJ)": {"bonds_to_the_centre": [{"ligand": "NtBu", "count": 1, "distances_Å": {"Ta–N": 1.763}, "bond_order": 2.07, "relaxed_force_constant_N_per_m": 758, "ligand's_intrinsic_charge_e": -0.4}, {"ligand": "F", "count": 1, "distances_Å": {"Ta–F": 1.91}, "bond_order": 0.68, "relaxed_force_constant_N_per_m": 376, "ligand's_intrinsic_charge_e": -0.55}, {"ligand": "NEtMe", "count": 2, "distances_Å": {"Ta–N": 1.974}, "bond_order": 0.98, "relaxed_force_constant_N_per_m": 362, "ligand's_intrinsic_charge_e": -0.28}], "angles_degrees": {"F–Ta–N": [110, 115], "N–Ta–N": [105, 111]}, "centre's_charge_e": {"intrinsic": 1.51, "Bader": 2.62}, "dipole_moment_D": 2.59, "highest_filled_level_eV": -6.23, "orbital_gap_eV": 5.92, "zero_point_energy_kJ_per_mol": 916.7, "entropy_at_298_K_J_per_mol_K": 642, "strongest_harmonic_infrared_bands_[cm⁻¹,km/mol]": [[1350, 350], [2996, 175], [3045, 148], [3126, 146], [3131, 136]], "atoms_Å": "Ta 0.000 0.000 0.000; C -1.709 -3.437 1.215; C -0.260 -3.037 0.934; C 0.577 -3.196 2.202; C 0.314 -3.917 -0.176; N -0.230 -1.669 0.516; H -1.770 -4.479 1.537; H -2.317 -3.314 0.318; H -2.130 -2.806 2.000; H 0.183 -2.563 2.999; H 1.611 -2.903 2.012; H 0.566 -4.232 2.548; H 1.345 -3.630 -0.391; H 0.299 -4.970 0.116; H -0.270 -3.805 -1.092; F 1.810 0.518 -0.320; C -2.446 2.230 -2.049; C -1.110 1.522 -2.215; N -1.064 0.184 -1.652; C -1.882 -0.774 -2.356; H -2.725 2.274 -0.994; H -3.241 1.714 -2.587; H -2.390 3.249 -2.437; H -0.841 1.478 -3.280; H -0.324 2.133 -1.749; H -1.720 -1.767 -1.943; H -1.626 -0.796 -3.424; H -2.952 -0.548 -2.277; C -3.036 0.785 2.413; C -1.532 0.676 2.611; N -0.765 1.096 1.455; C -0.674 2.535 1.314; H -3.567 0.471 3.314; H -3.352 0.145 1.587; H -3.343 1.808 2.189; H -1.272 -0.359 2.833; H -1.229 1.278 3.480; H -0.206 2.984 2.198; H -1.650 3.013 1.168; H -0.049 2.809 0.457"}}, {"species": "HNEtMe", "name": "ethylmethylamine", "formula": "C3H9N", "smiles": "CCNC", "spin": "singlet"}], "run_times": ["search over shapes, conformers and spins, with the learned potential OrbMol-v2, 4 runs (2 to 51 atoms): 10 to 1,245 s each on 4 vCPUs (AMD EPYC).", "PBE0-D3(BJ) relaxations and vibrations, in the DFT code (51 atoms): 1,061 s on 32 vCPUs (AMD EPYC).", "single points in four functionals, with PBE0's charges and bond orders, in the DFT code, 2 runs (51 to 53 atoms): 357 to 423 s each on 32 vCPUs (AMD EPYC).", "PBE0-D3(BJ) relaxations and vibrations, in the DFT code, 2 runs (2 to 13 atoms): 4 to 25 s each on 4 vCPUs (AMD EPYC).", "single points in four functionals, with PBE0's charges and bond orders, in the DFT code, 2 runs (2 to 13 atoms): 9 to 39 s each on 4 vCPUs (AMD EPYC).", "PBE0-D3(BJ) relaxations and vibrations, in the DFT code (40 atoms): 1,040 s on 16 vCPUs (AMD EPYC).", "single points in four functionals, with PBE0's charges and bond orders, in the DFT code (40 atoms): 303 s on 16 vCPUs (AMD EPYC).", "PBE0 single points without and with spin–orbit coupling, in the DFT code, 3 runs (40 to 53 atoms): 39 to 70 s each on 16 vCPUs (AMD EPYC).", "PBE0 single points without and with spin–orbit coupling, in the DFT code, 2 runs (2 to 13 atoms): 3 to 6 s each on 4 vCPUs (AMD EPYC).", "search for the saddle point, with the learned potential OrbMol-v2 (53 atoms): 4,265 s on 4 vCPUs (AMD EPYC).", "PBE0-D3(BJ) saddle search and vibrations, in the DFT code (53 atoms): 651 s on 32 vCPUs (AMD EPYC)."]}